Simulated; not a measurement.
{"formula": "Hf2Au3", "space_group": "P4/nmm", "property": "relaxed structure and formation energy", "method": {"name": "r²SCAN", "program": "our DFT code", "known_error": "On alloys and other crystals with few anions or none in our tests, it missed measured formation enthalpies by 0.05 eV per atom and volumes by 1.5% on average. Its competing phases and elements may have used any of our builds. Put on one zero, their energies agreed within 0.13 meV per atom in nine of ten, but about one magnetic run in fifty ended in another state."}, "notes": ["A learned potential took the relaxation's first steps, and DFT finished it. No distortion of lower symmetry was looked for, except any that an order of spins or orbitals brings, so the crystal may be unstable against one.", "The values with spin–orbit coupling rest on a further run, with no atom moved. All the others leave it out. In our tests on six compounds, our DFT code and VASP differed by 0.01 eV per atom on average in the coupling's effect on the formation energy.", "The hull is built from a list of measured and predicted phases of these elements, in the same method. Most of those were relaxed by a learned potential and then loosely by DFT, which in a few left the potential's cell as it was.", "In our tests the cohesive energies of 22 transition metals missed by 0.4 eV per atom on average, and a compound carries its elements' errors in proportion.", "The states at the Fermi level are averaged over about 0.1 eV.", "A label such as Hf1 counts that element's sites, in the structure's order.", "The formation energy is relative to hcp Hf and fcc Au.", "Our list of phases has no other structure of this formula, so none was compared."], "structure": {"origin_choice": 2, "cell": {"a": 3.525, "c": 15.067}, "sites": [["Hf", "2c", 0.25, 0.25, 0.0615], ["Hf", "2c", 0.25, 0.25, 0.647], ["Au", "2c", 0.25, 0.25, 0.2588], ["Au", "2c", 0.25, 0.25, 0.4521], ["Au", "2c", 0.25, 0.25, 0.8433]], "relaxed_in": "r²SCAN", "before_relaxation": {"source": "a guess, made by putting other elements into a structure that a learned potential had relaxed, and scaling its cell", "space_group": "P4/nmm", "origin_choice": 2, "cell": {"a": 3.539, "c": 15.136}, "sites": [["Hf", "2c", 0.25, 0.25, 0.062], ["Hf", "2c", 0.25, 0.25, 0.6468], ["Au", "2c", 0.25, 0.25, 0.2575], ["Au", "2c", 0.25, 0.25, 0.4517], ["Au", "2c", 0.25, 0.25, 0.8435]]}}, "values": {"formation_energy_eV_per_atom": -0.606, "energy_above_hull_meV_per_atom": 0, "cohesive_energy_eV_per_atom": 5.2, "band_gap_eV": 0.0, "states_at_fermi_level_per_eV_per_atom": 0.29, "unenhanced_sommerfeld_coefficient_mJ_per_K2_per_mol_of_atoms": 0.68, "density_g_per_cm3": 16.82, "volume_Å3_per_atom": 18.72, "magnetic_order": "none", "formation_energy_with_spin_orbit_eV_per_atom": -0.636, "band_gap_with_spin_orbit_eV": 0.0, "states_at_fermi_level_with_spin_orbit_per_eV_per_atom": 0.27, "dimensions_of_bonding": 3, "is_polar": false, "nearest_neighbours_Å": {"Hf–Au": 2.87, "Au–Au": 2.88}, "neighbours": {"Hf1": "6 Au (4 at 2.88, 1 at 2.97 and 1 at 3.29 Å) and 8 Hf (4 at 3.11 and 4 at 3.52 Å)", "Hf2": "10 Au at 2.87 to 2.96 Å and 4 Hf at 3.52 Å", "Au1": "5 Hf (4 at 2.87 and 1 at 2.97 Å) and 5 Au (1 at 2.91 and 4 at 2.93 Å)", "Au2": "5 Au (4 at 2.88 and 1 at 2.91 Å) and 5 Hf (4 at 2.91 and 1 at 2.94 Å)", "Au3": "6 Hf (4 at 2.88, 1 at 2.96 and 1 at 3.29 Å) and 4 Au at 2.93 Å"}, "lowest_mixture_of_other_formulas": [{"formula": "Hf7Au10", "space_group": "Cmce", "share_of_atoms": 0.85, "formation_energy_eV_per_atom": -0.603, "structure_is_from": "the Materials Project"}, {"formula": "HfAu2", "space_group": "I4/mmm", "share_of_atoms": 0.15, "formation_energy_eV_per_atom": -0.596, "structure_is_from": "the Materials Project"}], "energy_above_that_mixture_meV_per_atom": -4}, "notes_on_the_results": {"notes": ["No lower state came from starting with parallel or opposed spins.", "Its electrons could fill whole bands, but these overlap the next by at least 1.58 eV."]}, "run_times": {"relaxation_and_ground_state": ["The learned potential PET-MAD, first guess at the structure, which DFT may not use (10 atoms): 12 s on 4 vCPUs (Intel Xeon).", "Our DFT code, r²SCAN single point, 9 runs (10 atoms): from 10 s (196 k-points, light settings) to 56 s (196 k-points, spin-polarised, light settings) on 4 vCPUs, summing to 3.5 min.", "Our DFT code, r²SCAN single point, 3 runs (20 atoms, spin-polarised, light settings): from 17 s (98 k-points) to 81 s (128 k-points) on 16 vCPUs, summing to 1.9 min.", "Our DFT code, r²SCAN relaxation (10 atoms, 256 k-points, 5 steps): 11 s on 16 vCPUs (AMD EPYC).", "Our DFT code, r²SCAN single point with band energies (10 atoms, 256 k-points, bands at 130 k-points): 19 s on 16 vCPUs (Intel Xeon).", "Our DFT code, r²SCAN single point with density of states (10 atoms, 98 k-points, 784-point k-mesh for the density of states): 22 s on 4 vCPUs (AMD EPYC).", "Our DFT code, r²SCAN+SOC single point with density of states (10 atoms, 98 k-points, 784-point k-mesh for the density of states): 25 s on 16 vCPUs (AMD EPYC).", "Together these used 62 vCPU-minutes."]}}